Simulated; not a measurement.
{"material": "I4₁/amd Sn(110) on Pnma FeB(210)", "family": "joints between two conductors", "design": {"substrate": "FeB", "film": "Sn", "fit": 1}, "method": "One abrupt interface between two stoichiometric slabs in vacuum, at 0 K, with the film strained to the substrate. Indices are on the axes of each space group's standard setting. Each crystal was relaxed beforehand in r²SCAN+rVV10 in VASP. The learned potential PET-MAD ranked its faces and endings, and with D3 chose the arrangement, and but for magnetic metals and some other magnets set the film's thinning and inner displacements and each slab's far face, which DFT holds as they are. r²SCAN+rVV10 in our DFT code (PAW, 480 eV, dipole correction) relaxed up to 6 Å on each side of the interface, and the same atoms of each slab alone, for up to three pairs of endings. The values are those of the pair with the highest work of separation less the cost of its two cuts, which is the potential's less what the bare slabs gain in DFT.", "check_against_measurements": {"summary": "The works were compared with published values for 30 pairs. The 6 pairs of solid elements, whose values rest on estimated surface energies, were 0.27 J/m² off (root mean square), but the 24 of a metal on a carbide, nitride or boride, mostly measured as liquid drops and then raised by 28% (the median by which the solid metals' calculated surface energies exceed their liquids' measured surface tensions), were 1.3 J/m² too high on average, and their differences hardly beat predicting none (1.15 against 1.26 J/m²). The work functions of 41 faces, nearly all of elements, were 0.31 eV off, and 0.11 eV too low on average. Works between other compounds, and the distance, are unchecked. About a fifth of the library was added after this comparison: most of its magnets, ordered alloys and semimetals, every crystal of over 24 atoms, and those with Pr, Nd or a noble gas.", "properties": {"work of separation": {"bar": "missed, with an error in a change of 1.18 J/m², against a bar of 0.45 and 1.44 for predicting no change", "least_change_taken_as_resolved": "1.45 J/m²"}, "contact potential": {"bar": "missed, with an error in a change of 0.41 eV, against a bar of 0.30 and 0.82 for predicting no change", "least_change_taken_as_resolved": "0.45 eV"}}}, "warnings": ["r²SCAN often makes a magnetic metal's moments too large, as it may FeB's.", "Nothing tests how far the two crystals would react in time, or whether this interface could be grown. Other faces, endings or oxygen contents can give very different values."], "caution": "Some of these results are doubtful; see the notes after them.", "substrate": {"formula": "FeB", "space_group": "Pnma", "lattice_lengths_A": [5.477, 2.916, 4.067], "face": "(210)", "cells_in_the_ending": 1, "outer_planes_before_relaxing": "Fe₂B₂, Fe₂B₂ at 0.6 Å, Fe₂B₂ at 2.1 Å, Fe₂B₂ at 2.6 Å", "on_the_relaxed_bare_face": "each element's outermost atom lies at a depth of 0.0 Å for B and 0.3 Å for Fe", "bare_work_function_eV": 5.1}, "film": {"formula": "Sn", "space_group": "I4_1/amd", "lattice_lengths_A": [5.836, 5.836, 3.185], "face": "(110)", "cells_in_the_ending": 1, "outer_planes_before_relaxing": "Sn, Sn at 2.1 Å", "note": "The lattice lengths are the unstrained crystal's, and the bare levels the strained film's.", "bare_work_function_eV": 4.57}, "fit": "5 cells of Sn(110) on 2 of FeB(210), with [1-10] along [001], in 65.1 Å² and 126 atoms; the film is strained by +0.5% and −1.4% in the plane and +0.6% along its normal", "values": {"work_of_separation_J_per_m2": 1.73, "shortest_distance_across_A": 2.45, "contact_potential_eV": -0.52}, "standard_errors": {}, "definitions": {"work_of_separation_J_per_m2": "The energy to part the interface into two relaxed slabs, with the film still strained.", "shortest_distance_across_A": "The shortest distance between an atom of the substrate and one of the film.", "contact_potential_eV": "The film's work function less the substrate's, on the bare faces that join."}, "search": ["the learned potential PET-MAD, with D3's dispersion, relaxed 32 placings, and has a work of separation of 2.27 J/m² for this one", "FeB ends, before relaxing and in one cell of its face, in Fe₂B₂, Fe₂B₂ at 0.6 Å, Fe₂B₂ at 2.1 Å, Fe₂B₂ at 2.6 Å", "Sn ends, before relaxing and in one cell of its face, in Sn, Sn at 2.1 Å", "the potential has no spin, and was given Cr in place of Fe", "in the search, magnetic FeB kept its bulk's structure throughout"], "other_endings": [], "bonding": "shortest distance across 2.45 Å (Sn–B, the film's atom first); contacts within 1.17 times their covalent radii and 0.7 Å of both atoms' shortest: Sn–B 6.1 per nm² at 2.45–2.57 Å, Sn–Fe 18.4 per nm² at 2.62–3.13 Å", "magnetism": ["bulk FeB is ferromagnetic, with 2.2 µB on Fe and 2.0 µB for each formula unit, which came lowest from 10 collinear starts in VASP's r²SCAN before it was relaxed, by 5 meV for each magnetic atom; longer and non-collinear orders weren't tried, and the real crystal's may differ", "in our DFT code's spheres, which differ from VASP's, its magnetic atoms nearest the interface have 1.8 to 2.2 µB on Fe, against 2.1 to 2.2 µB on Fe at the bare face; inside the slab they have 2.1 µB on Fe", "with spins started as in the bulk, the joined cell has 98.6 µB, and its parts 100.0"], "moments_of_the_structures_atoms_bohr_magnetons": [-0.14, -0.14, 2.6, 2.6, 2.2, 2.2, -0.06, -0.06, -0.06, -0.06, 2.15, 2.15, 2.12, 2.12, -0.06, -0.06, -0.05, -0.05, 2.1, 2.1, 2.1, 2.1, -0.05, -0.05, -0.06, -0.06, 2.1, 2.1, 2.1, 2.1, -0.06, -0.05, -0.05, -0.05, 2.18, 2.21, 2.07, 2.04, -0.06, -0.06, -0.05, -0.07, 1.8, 2.06, 2.15, 2.13, -0.1, -0.09, -0.14, -0.14, 2.6, 2.6, 2.19, 2.19, -0.06, -0.06, -0.06, -0.06, 2.14, 2.15, 2.12, 2.13, -0.06, -0.06, -0.05, -0.05, 2.1, 2.1, 2.1, 2.11, -0.05, -0.05, -0.06, -0.05, 2.09, 2.09, 2.09, 2.1, -0.05, -0.06, -0.05, -0.05, 2.16, 2.17, 2.04, 2.07, -0.06, -0.06, -0.06, -0.04, 2.0, 1.87, 2.14, 2.15, -0.08, -0.1, 0.0, -0.0, 0.0, -0.0, -0.0, 0.01, -0.0, -0.0, -0.01, 0.0, 0.01, -0.02, -0.01, -0.0, -0.01, 0.0, -0.01, -0.0, -0.0, -0.0, -0.0, 0.0, -0.0, -0.02, -0.01, -0.0, -0.0, 0.0, -0.01, -0.01], "structure": {"cell_A": [[-8.135, 0.0, 0.0], [-4.067, -8.0, 0.0], [0.0, 0.0, 36.0]], "symbols": "B B Fe Fe Fe Fe B B B B Fe Fe Fe Fe B B B B Fe Fe Fe Fe B B B B Fe Fe Fe Fe B B B B Fe Fe Fe Fe B B B B Fe Fe Fe Fe B B B B Fe Fe Fe Fe B B B B Fe Fe Fe Fe B B B B Fe Fe Fe Fe B B B B Fe Fe Fe Fe B B B B Fe Fe Fe Fe B B B B Fe Fe Fe Fe B B Sn Sn Sn Sn Sn Sn Sn Sn Sn Sn Sn Sn Sn Sn Sn Sn Sn Sn Sn Sn Sn Sn Sn Sn Sn Sn Sn Sn Sn Sn", "substrate_atoms": 96, "positions_from_the_learned_potential_A": [[-6.57, -4.35, 6.53], [-7.67, -0.35, 6.53], [-7.65, -2.49, 6.67], [-6.58, -6.49, 6.67], [-4.55, -4.89, 7.1], [-5.62, -0.89, 7.1], [-5.64, -3.02, 7.24], [-4.53, -7.02, 7.24], [-6.57, -2.23, 8.53], [-7.67, -6.23, 8.53], [-7.65, -0.36, 8.67], [-6.58, -4.36, 8.67], [-4.55, -2.77, 9.1], [-5.62, -6.77, 9.1], [-5.64, -0.9, 9.24], [-4.53, -4.9, 9.24], [-6.57, -0.1, 10.52], [-7.67, -4.1, 10.52], [-7.65, -6.24, 10.66], [-6.58, -2.24, 10.66], [-4.55, -0.64, 11.09], [-5.62, -4.64, 11.09], [-5.64, -6.77, 11.24], [-4.53, -2.77, 11.24], [-6.57, -5.98, 12.52], [-7.67, -1.98, 12.52], [-7.65, -4.11, 12.66], [-6.58, -0.11, 12.66], [-4.55, -6.52, 13.09], [-5.62, -2.52, 13.09], [-5.64, -4.65, 13.23], [-4.53, -0.65, 13.23], [-6.57, -3.85, 14.51], [-7.67, -7.85, 14.51], [-7.65, -1.99, 14.66], [-6.58, -5.99, 14.66], [-4.55, -4.39, 15.09], [-5.62, -0.39, 15.09], [-5.64, -2.52, 15.23], [-4.53, -6.52, 15.23], [-6.57, -1.73, 16.51], [-7.67, -5.73, 16.51], [-7.65, -7.86, 16.65], [-6.58, -3.86, 16.65], [-4.55, -2.26, 17.08], [-5.62, -6.27, 17.08], [-5.64, -0.4, 17.22], [-4.53, -4.4, 17.22], [-2.5, -4.35, 6.53], [-3.6, -0.35, 6.53], [-3.58, -2.49, 6.67], [-10.65, -6.49, 6.67], [-8.62, -4.89, 7.1], [-1.55, -0.89, 7.1], [-1.57, -3.02, 7.24], [-8.6, -7.02, 7.24], [-2.5, -2.23, 8.53], [-3.6, -6.23, 8.53], [-3.58, -0.36, 8.67], [-2.52, -4.36, 8.67], [-8.62, -2.77, 9.1], [-9.68, -6.77, 9.1], [-1.57, -0.9, 9.24], [-8.6, -4.9, 9.24], [-2.5, -0.1, 10.52], [-3.6, -4.1, 10.52], [-3.58, -6.24, 10.66], [-2.52, -2.24, 10.66], [-0.48, -0.64, 11.09], [-9.68, -4.64, 11.09], [-9.7, -6.77, 11.24], [-8.6, -2.77, 11.24], [-10.63, -5.98, 12.52], [-3.6, -1.98, 12.52], [-3.58, -4.11, 12.66], [-2.52, -0.11, 12.66], [-8.62, -6.52, 13.09], [-1.55, -2.52, 13.09], [-9.7, -4.65, 13.23], [-0.47, -0.65, 13.23], [-2.5, -3.85, 14.51], [-11.74, -7.85, 14.51], [-3.58, -1.99, 14.66], [-10.65, -5.99, 14.66], [-8.62, -4.39, 15.09], [-1.55, -0.39, 15.09], [-1.57, -2.52, 15.23], [-8.6, -6.52, 15.23], [-2.5, -1.73, 16.51], [-3.6, -5.73, 16.51], [-11.72, -7.86, 16.65], [-2.52, -3.86, 16.65], [-8.62, -2.26, 17.08], [-9.68, -6.27, 17.08], [-1.57, -0.4, 17.22], [-8.6, -4.4, 17.22], [-5.49, -7.21, 29.47], [-3.46, -0.02, 27.46], [-1.43, -0.81, 25.33], [-7.42, -6.73, 23.29], [-5.2, -7.08, 21.31], [-3.09, -0.32, 19.21], [-9.56, -5.61, 29.47], [-3.46, -6.42, 27.46], [-9.56, -7.21, 25.33], [-3.4, -5.11, 23.29], [-9.35, -5.46, 21.25], [-3.5, -6.37, 18.97], [-5.49, -4.01, 29.47], [-7.53, -4.82, 27.46], [-5.49, -5.61, 25.33], [-7.46, -3.55, 23.25], [-5.32, -3.89, 21.24], [-7.32, -5.24, 19.04], [-1.43, -2.41, 29.47], [-3.46, -3.22, 27.46], [-9.56, -4.01, 25.33], [-3.34, -1.96, 23.16], [-9.27, -2.24, 21.1], [-3.19, -3.36, 19.24], [-5.49, -0.81, 29.47], [-7.53, -1.62, 27.46], [-5.49, -2.41, 25.33], [-7.42, -0.36, 23.3], [-5.29, -0.56, 21.29], [-6.72, -1.9, 18.94]], "relaxed_positions_A": [[-6.57, -4.35, 6.53], [-7.67, -0.35, 6.53], [-7.65, -2.49, 6.67], [-6.58, -6.49, 6.67], [-4.55, -4.89, 7.1], [-5.62, -0.89, 7.1], [-5.64, -3.02, 7.24], [-4.53, -7.02, 7.24], [-6.57, -2.23, 8.53], [-7.67, -6.23, 8.53], [-7.65, -0.36, 8.67], [-6.58, -4.36, 8.67], [-4.55, -2.77, 9.1], [-5.62, -6.77, 9.1], [-5.64, -0.9, 9.24], [-4.53, -4.9, 9.24], [-6.57, -0.1, 10.52], [-7.67, -4.1, 10.52], [-7.65, -6.24, 10.66], [-6.58, -2.24, 10.66], [-4.55, -0.64, 11.09], [-5.62, -4.64, 11.09], [-5.64, -6.77, 11.24], [-4.53, -2.77, 11.24], [-6.57, -5.98, 12.52], [-7.67, -1.98, 12.52], [-7.65, -4.11, 12.66], [-6.58, -0.11, 12.66], [-4.56, -6.51, 13.11], [-5.61, -2.52, 13.1], [-5.64, -4.65, 13.23], [-4.53, -0.65, 13.23], [-6.57, -3.86, 14.53], [-7.67, -7.86, 14.51], [-7.65, -1.98, 14.66], [-6.58, -5.99, 14.68], [-4.56, -4.38, 15.06], [-5.63, -0.39, 15.04], [-5.66, -2.52, 15.25], [-4.52, -6.52, 15.27], [-6.54, -1.69, 16.57], [-7.7, -5.72, 16.61], [-7.64, -7.86, 16.61], [-6.62, -3.85, 16.68], [-4.54, -2.26, 17.01], [-5.64, -6.24, 17.04], [-5.55, -0.35, 17.17], [-4.58, -4.36, 17.19], [-2.5, -4.35, 6.53], [-3.6, -0.35, 6.53], [-3.58, -2.49, 6.67], [-10.65, -6.49, 6.67], [-8.62, -4.89, 7.1], [-1.55, -0.89, 7.1], [-1.57, -3.02, 7.24], [-8.6, -7.02, 7.24], [-2.5, -2.23, 8.53], [-3.6, -6.23, 8.53], [-3.58, -0.36, 8.67], [-2.52, -4.36, 8.67], [-8.62, -2.77, 9.1], [-9.68, -6.77, 9.1], [-1.57, -0.9, 9.24], [-8.6, -4.9, 9.24], [-2.5, -0.1, 10.52], [-3.6, -4.1, 10.52], [-3.58, -6.24, 10.66], [-2.52, -2.24, 10.66], [-0.48, -0.64, 11.09], [-9.68, -4.64, 11.09], [-9.7, -6.77, 11.24], [-8.6, -2.77, 11.24], [-10.63, -5.98, 12.52], [-3.6, -1.98, 12.52], [-3.58, -4.11, 12.66], [-2.52, -0.11, 12.66], [-8.62, -6.51, 13.1], [-1.55, -2.51, 13.11], [-9.71, -4.65, 13.23], [-0.47, -0.64, 13.23], [-2.51, -3.85, 14.52], [-11.74, -7.85, 14.53], [-3.58, -1.98, 14.67], [-10.66, -5.99, 14.66], [-8.61, -4.39, 15.05], [-1.56, -0.38, 15.06], [-1.59, -2.52, 15.24], [-8.59, -6.52, 15.23], [-2.49, -1.71, 16.62], [-3.62, -5.7, 16.6], [-11.69, -7.87, 16.68], [-2.52, -3.85, 16.65], [-8.61, -2.26, 16.97], [-9.71, -6.27, 16.96], [-1.52, -0.38, 17.2], [-8.7, -4.38, 17.19], [-5.44, -7.33, 29.47], [-3.41, -0.14, 27.47], [-1.38, -0.93, 25.33], [-7.46, -6.65, 23.3], [-5.24, -7.17, 21.32], [-3.09, -0.24, 19.15], [-9.51, -5.73, 29.47], [-3.41, -6.54, 27.47], [-9.51, -7.33, 25.33], [-3.35, -5.12, 23.29], [-9.4, -5.53, 21.12], [-3.42, -6.47, 19.01], [-5.44, -4.13, 29.47], [-7.48, -4.94, 27.47], [-5.44, -5.73, 25.33], [-7.44, -3.5, 23.28], [-5.29, -3.94, 21.26], [-7.14, -5.09, 19.09], [-1.38, -2.53, 29.47], [-3.41, -3.34, 27.47], [-9.51, -4.13, 25.33], [-3.28, -1.94, 23.24], [-9.28, -2.34, 21.11], [-3.24, -3.32, 19.18], [-5.44, -0.93, 29.47], [-7.48, -1.74, 27.47], [-5.44, -2.53, 25.33], [-7.41, -0.32, 23.32], [-5.26, -0.62, 21.28], [-6.89, -1.85, 18.99]], "largest_force_eV_per_A": 0.073}, "notes_on_the_results": {"warnings": ["In the joined cell, through much of the slab of Sn, some distances between neighbours have changed by about 0.4 Å beyond any strain, so it may no longer have the structure that is named."]}, "run_times": ["structure search with the learned potential PET-MAD and D3 (126 atoms): 119 s on 16 vCPUs (AMD EPYC).", "r²SCAN+rVV10 relaxation of a slab in our DFT code, 3 runs (30 to 126 atoms): 29 to 569 s each on 16 vCPUs (AMD EPYC, Intel Xeon).", "r²SCAN+rVV10 single point of a slab in our DFT code (126 atoms): 480 s on 60 vCPUs (Intel Xeon).", "r²SCAN+rVV10 single point of a slab in our DFT code, 2 runs (30 to 96 atoms): 30 to 179 s each on 16 vCPUs (AMD EPYC)."]}